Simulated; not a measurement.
{"formula": "BiAsS3", "space_group": "Pnma", "property": "electric field gradients and quadrupole couplings", "method": {"name": "r²SCAN+rVV10", "program": "dft", "known_error": "In our tests on 74 crystals, 83 quadrupole couplings of various elements lay typically 10% from the measured ones, and within 25% four times in five, though small ones can be far off."}, "notes": ["The gradients are for atoms at rest. Vzz is the tensor's principal value of largest size. A coupling is the size of eQVzz/h, for the isotope's tabulated quadrupole moment Q (Stone, IAEA, INDC(NDS)-0833, 2021, and for Bi arXiv:2503.19488). A site's number counts its element's sites in the structure's order. The gradients are calculated with harder PAW data than usual, which can change the gradients at elements other than Bi by about a tenth.", "Spin–orbit coupling is left out, which can move the gradients at and beside Bi. In our tests it moved some heavy elements' by next to nothing, and Bi's in Bi₂Se₃ by over half.", "The remaining notes are on the crystal's structure and ground state.", "With spin–orbit coupling a gap in r²SCAN+rVV10 is usually too narrow, so it needn't be nearer the real one than the gap without."], "caution": "Some of these results are doubtful; see the notes after them.", "structure": {"cell": {"a": 9.406, "b": 3.783, "c": 13.197}, "sites": [["Bi", "4c", 0.0041, 0.25, 0.1391], ["As", "4c", 0.1549, 0.25, 0.5696], ["S", "4c", 0.1611, 0.25, 0.973], ["S", "4c", 0.3028, 0.25, 0.7099], ["S", "4c", 0.4859, 0.25, 0.1263]], "relaxed_in": "r²SCAN+rVV10", "starting_structure": "a calculated one from the Alexandria database"}, "values": {"sites": {"Bi": {"Vzz_1e21_V_per_m2": -17.8, "asymmetry": 0.36, "Vzz_axis": "towards a neighbouring S", "isotope": "209Bi", "quadrupole_coupling_size_MHz": 181, "highest_NQR_line_MHz": 29.9}, "As": {"Vzz_1e21_V_per_m2": -8.77, "asymmetry": 0.18, "isotope": "75As", "quadrupole_coupling_size_MHz": 65.9, "highest_NQR_line_MHz": 33.1}, "S1": {"Vzz_1e21_V_per_m2": 4.12, "asymmetry": 0.85, "isotope": "33S", "quadrupole_coupling_size_MHz": 6.91, "highest_NQR_line_MHz": 3.85}, "S2": {"Vzz_1e21_V_per_m2": 7.59, "asymmetry": 0.4, "isotope": "33S", "quadrupole_coupling_size_MHz": 12.7, "highest_NQR_line_MHz": 6.54}, "S3": {"Vzz_1e21_V_per_m2": -12.0, "asymmetry": 0.88, "isotope": "33S", "quadrupole_coupling_size_MHz": 20.2, "highest_NQR_line_MHz": 11.3}}}, "ground_state": {"method": "r²SCAN+rVV10", "program": "dft", "energy_above_hull_meV_per_atom": 49, "magnetic_order": "none"}, "notes_on_the_results": {"notes": ["By Löwdin's projections, Bi's p orbital along the axis of Vzz holds 0.76 electrons, and the two across it 0.72 each on average. These counts move charge from anions to cations, so they compare only between sites with like neighbours, and to about 0.03 electron. In our tests an imbalance of under 0.2 electron followed the gradient poorly.", "Where the asymmetry is near 1, Vzz's sign and axis say little.", "The remaining notes are on the crystal's structure and ground state.", "Spin–orbit coupling narrows the gap in r²SCAN+rVV10 little, if at all. In our tests on such compounds of Pb, Bi or Po, that gap was typically 20 to 30% narrower than HSE06's, which may itself be too wide."]}, "run_times": {"this_property": ["r²SCAN+rVV10 single point with electric field gradients (20 atoms, 84 k-points, 800 eV cutoff): 25 s on 16 vCPUs (AMD EPYC).", "r²SCAN+rVV10 single point (20 atoms, 84 k-points): 13 s on 16 vCPUs (AMD EPYC).", "Together these used 10 vCPU-minutes."]}}